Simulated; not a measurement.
{"step": "chd* → cyclo[CH2CHCHCHCHCH]* + H*", "abbreviations": {"chd": "1,3-cyclohexadiene, C6H8"}, "face": "C49-TiSi₂(021)", "about": "Part of a network of reactions for the thermal atomic layer deposition of TiSi2 on itself. The slab was cut from the crystal at rev-vdW-DF2's lattice (a = 3.537, b = 13.585, c = 3.572 Å), and is 8.6 Å thick, with its lowest 56% of atoms held and Si outermost. In rev-vdW-DF2 it had the lowest surface energy, by only 0.1%, of 34 endings of 9 low-index faces that aren't polar, each in its smallest cell, at chemical potentials midway between those of the film's equilibria with its two neighbouring solids. In rev-vdW-DF2's tests of this slab with Cl, CO and an adatom, a finer k-mesh than the energies' moved an energy of adsorption by up to 0.010 eV (0.7%), a wider cell (where the site was the same) by 0.01 eV (0.8%), and more held layers by 0.04 eV (3.3%), where the percentages are of those energies' mean size. By rev-vdW-DF2's static energies this ending would take up more Si even at the film's Si-poor limit, so a lone fragment here binds to a face that would probably be partly covered. The solid TiSi2 of a cycle's reactions is the usual form, against which this one's static energy is -0.015 eV an atom in rev-vdW-DF2. The film is taken to be this form of the crystal, though it may grow in another, or be amorphous.", "method": "Plane-wave PAW DFT in our DFT code. rev-vdW-DF2 made the structures and vibrations, from starts that learned potentials proposed, and r²SCAN+rVV10, optB88-vdW and RPBE are single points on those structures. optB88-vdW is close kin to rev-vdW-DF2, so their agreement shows little, and RPBE has no dispersion, so it binds large fragments too weakly. A star marks what is adsorbed. Each fragment is alone in its cell on a clean face, where a film that grows is crowded and rough. Energies are electronic, with no zero-point energy unless they say so. The slab is Ti30Si60, with its lowest 50 atoms held, in a cell of 1.36 nm² by 25 Å, with a dipole correction. Its k-mesh is 2×2 shifted for structures and 3×3 for energies, which are extrapolated from a Gaussian smearing of 0.2 eV. Each energy had a search for lower electronic states. rev-vdW-DF2's also tested for a magnet, and the other methods have spin only where it found one. Wavenumbers are with the slab held still, so by the reduced mass the stretch of a bond to one of its atoms is too low, by up to about half where that atom is much the lighter. Reactants and products are each at their lowest found, and apart, from runs that aren't among those timed here. Free molecules and solids were relaxed in rev-vdW-DF2 too, in cells and meshes of their own, and each method has one cutoff for them and the slab. Atoms count as bonded within 1.22 times the sum of their covalent radii plus 0.1 Å, and hollows of different stacking aren't told apart.", "search": "The learned potential PET-MAD began 18 scans and 40 guesses with the bonds half made, and refined the lowest, which it also tried at 24 other places. Another learned potential climbed from 32 copies of the lowest tops. DFT tried 4 of the lowest paths, and a lower one may exist. Moves between sites and conformers are taken to be faster than the step. One calculator jumped between all these structures, which is the likely cause of any warning on its trajectory's energy.", "known_errors": ["Against 15 barriers of small molecules on Ru, Rh, Ir and NiAl, derived from measurements (three are those of functionals that match molecular beams, one of them RPBE), the mean absolute error was 0.41 eV (46% of the mean size) in rev-vdW-DF2, 0.50 (55%) in r²SCAN+rVV10, 0.35 (39%) in optB88-vdW and 0.16 (18%) in RPBE. On average rev-vdW-DF2 put the 7 from the gas 0.56 eV (77%) too low, the 5 splittings on the surface 0.29 eV (31%) too low and the 3 recombinations 0.28 eV (22%) too high. In rev-vdW-DF2, 29 differences between them of over 0.2 eV (0.87 on average) were 58% off, and 86% had the right sign. So rev-vdW-DF2 missed our pass mark (0.2 eV and 25%, with differences under 50% off and 85% right in sign). RPBE met it. Trends between faces are barely tested. No measured case had a halogen, a precursor or a large ligand, or was on Mo or a silicide.", "A random 162 steps were searched again on PET-MAD alone, about three times as hard and from another seed. In rev-vdW-DF2 its top was over 0.1 eV lower (about 14% of a typical barrier) in 24, and that much higher in 11. Only 10 of the lower ones were converged saddles that lead to the products, and those were at most 0.5 eV lower.", "As a test of the program alone, VASP made r²SCAN+rVV10 single points on the same structures for 1099 steps of smaller fragments without spin. Its barriers differed from our DFT code's by a mean 0.004 eV (0.6% of their mean size), and by at most 0.03."], "outcome": "The top is a saddle that was converged on DFT's forces, with a negative curvature along its mode. DFT relaxations from its two sides gave the structures before and after it. Those could stop at 0.05 eV/Å, so either may be a shelf and no true minimum.", "top_above_the_reactants_eV": {"rev-vdW-DF2": 0.98, "r²SCAN+rVV10": 1.06, "optB88-vdW": 0.97, "RPBE": 0.89, "range": "0.17 eV, 17% of their mean size (0.09 eV without RPBE)"}, "top_above_the_free_molecule_eV": {"rev-vdW-DF2": -0.39, "r²SCAN+rVV10": -0.52, "optB88-vdW": -0.35, "RPBE": 0.9, "range": "1.42 eV, 263% of their mean size (0.17 eV without RPBE)", "signs": "differ, but only by RPBE's"}, "reaction_energy_eV": {"rev-vdW-DF2": -0.03, "r²SCAN+rVV10": -0.1, "optB88-vdW": -0.04, "RPBE": 0.29, "range": "0.39 eV, 339% of their mean size (0.07 eV without RPBE)", "signs": "differ, but only by RPBE's"}, "rates": {"about": "By transition-state theory, at kT/h over the highest in free energy of the top and the two sides, with no tunnelling, diffusion or count of equivalent paths. Where two fragments meet, a constant is per site, and is to be multiplied by both coverages. The adsorbate's atoms vibrate harmonically on a rigid slab, with imaginary modes and those under 50 cm⁻¹ raised to that, which understates the entropy of what is loosely bound.", "°C": [200, 300, 400], "forward": {"rev-vdW-DF2_zero_point_change_to_the_top_eV": -0.16, "rev-vdW-DF2_prefactor_over_the_top_at_300_°C_per_s": "9.8e+12", "log10_rate_constant_per_s": {"rev-vdW-DF2": [4.1, 5.8, 6.9], "r²SCAN+rVV10": [3.3, 5.1, 6.3], "optB88-vdW": [4.3, 5.9, 7.0], "RPBE": [5.1, 6.6, 7.6], "range": [1.8, 1.5, 1.3], "range_without_RPBE": [1.0, 0.8, 0.7]}}, "backward": {"rev-vdW-DF2_zero_point_change_to_the_top_eV": -0.02, "rev-vdW-DF2_prefactor_over_the_top_at_300_°C_per_s": "3.7e+13", "log10_rate_constant_per_s": {"rev-vdW-DF2": [2.9, 4.8, 6.2], "r²SCAN+rVV10": [1.4, 3.6, 5.1], "optB88-vdW": [3.0, 4.9, 6.2], "RPBE": [7.3, 8.4, 9.2], "range": [5.9, 4.8, 4.1], "range_without_RPBE": [1.6, 1.3, 1.1]}}, "from_the_gas": {"about": "Of an ideal gas that is trapped at every collision, and then either leaves or takes this step, on 15 sites a nm².", "collisions_per_site_and_s_at_10_Pa": [9000.0, 8200.0, 7600.0], "log10_chance_per_collision": {"rev-vdW-DF2": [-0.2, -0.7, -1.1], "r²SCAN+rVV10": [0.0, -0.1, -0.4], "optB88-vdW": [-0.4, -1.0, -1.4], "RPBE": [-13.6, -12.0, -10.8], "range": [13.6, 11.9, 10.4], "range_without_RPBE": [0.4, 0.9, 1.0]}}}, "in_rev-vdW-DF2": {"apart": {"chd*": "C to 1 Si (×2)", "cyclo[CH2CHCHCHCHCH]*": "C to 1 Ti (×3); C to 1 Si (×2)", "H*": "H to 1 Si"}, "along_the_path": {"before": {"eV_against_the_top_on_the_structures_mesh": -0.17, "parting_C7–H8_Å": 1.13, "bonded": "C to 1 Ti; C to 1 Si"}, "top": {"eV_against_the_top_on_the_structures_mesh": 0.0, "parting_C7–H8_Å": 1.41, "bonded": "H to 1 Si; C to 1 Si"}, "after": {"eV_against_the_top_on_the_structures_mesh": -0.52, "parting_C7–H8_Å": 2.81, "bonded": "H to 1 Si; C to 1 Si"}}, "at_the_top": {"bonds_to_the_slab_Å": {"H8–Si(s)": [1.77], "C13–Si(s)": [1.93]}, "own_bonds_Å": {"C1–C3": 1.38, "C3–C5": 1.42, "C5–C7": 1.4, "C7–C10": 1.52, "C1–C13": 1.49, "C10–C13": 1.54}, "bader_charge_e": -0.8, "bader_charges_e": {"C1": -0.16, "C3": -0.08, "C5": -0.03, "C7": -0.05, "C10": 0.05, "C13": -0.58}, "work_function_eV": {"clean": 4.95, "with_it": 4.31}, "largest_move_of_a_slab_atom_Å": 0.31, "wavenumbers_cm-1": "904i 85 87 119 162 219 236 377 478 517 549 572 692 723 811 834 891 897 917 933 962 994 1063 1077 1134 1136 1187 1224 1258 1306 1347 1395 1421 1477 1514 2898 2930 2945 3012 3069 3076 3083", "structure_Å": "C1 0.00 0.00 1.59; H2 -0.63 0.88 1.50; C3 1.31 0.13 2.01; H4 1.73 1.13 2.15; C5 2.09 -1.00 2.39; H6 3.14 -0.85 2.67; C7 1.57 -2.30 2.35; H8 1.98 -2.88 1.14; H9 2.09 -3.05 2.96; C10 0.05 -2.44 2.33; H11 -0.29 -2.40 3.38; H12 -0.24 -3.44 1.95; C13 -0.65 -1.34 1.53; H14 -1.71 -1.27 1.84; Si(s) 1.98 -3.80 -0.37; Si(s) -0.77 -1.63 -0.38"}}, "notes": ["No barrier was sought between the gas and its adsorbed state."], "doubts": ["Some of these results are doubtful; see the notes after them."], "notes_on_the_results": {"doubts": ["cyclo[CH2CHCHCHCHCH]* moves an atom of the slab by 1.41 Å, so it doesn't simply lie on the face as that was cut."]}, "run_times": ["a search for a fragment's poses with the learned potential PET-MAD (104 atoms): 1,387 s on 16 vCPUs (Intel Xeon).", "a search for a step's saddles with the learned potential PET-MAD (104 atoms): 1,470 s on 16 vCPUs (AMD EPYC).", "rev-vdW-DF2 search for a saddle and its ends in our DFT code, with the learned potential PET-MAD choosing the steps, 2 runs (104 atoms): 356 to 1,149 s each on 16 vCPUs (AMD EPYC, Intel Xeon).", "rev-vdW-DF2 relaxation of a slab in our DFT code (90 atoms): 52 s on 16 vCPUs (Intel Xeon).", "rev-vdW-DF2 single point on a slab in our DFT code, with a search for lower electronic states, 3 runs (90 to 104 atoms): 31 to 482 s each on 16 vCPUs (AMD EPYC, Intel Xeon).", "r²SCAN+rVV10 single point on a slab in our DFT code, with a search for lower electronic states, 2 runs (90 to 104 atoms): 119 to 188 s each on 16 vCPUs (AMD EPYC).", "optB88-vdW single point on a slab in our DFT code, with a search for lower electronic states, 2 runs (90 to 104 atoms): 33 to 99 s each on 16 vCPUs (AMD EPYC, Intel Xeon).", "RPBE single point on a slab in our DFT code, with a search for lower electronic states, 2 runs (90 to 104 atoms): 44 to 95 s each on 16 vCPUs (AMD EPYC, Intel Xeon).", "searches for saddles and their ends with a learned potential, and not DFT (104 atoms): 19 s on one shared H100.", "rev-vdW-DF2 force constants of an adsorbate by finite differences in our DFT code, 3 runs (104 atoms): 655 to 1,465 s each on 16 vCPUs (AMD EPYC, Intel Xeon)."]}